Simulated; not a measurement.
{"material": "amorphous Si₀.₆Ti₀.₄O₁.₇₁N₀.₁₉ on 4H-SiC", "family": "amorphous insulators on GaN and silicon carbide", "design": {"channel": "4H-SiC", "host": "Si", "guest": "Ti", "share": 0.4, "nitrogen": 0.1}, "what": "one periodic stack of amorphous Si₀.₆Ti₀.₄O₁.₇₁N₀.₁₉ and 4H-SiC(0001), with two interfaces", "formula": "Ti14C120H24N8O70Si141", "method": "Quenched from the melt with the learned potential PET-MAD, and partly relaxed in r²SCAN with the channel's inner planes held. The barriers use this stack's line-up, HSE06 edges for the channel, and dielectric-dependent PBE0 edges for the vibrating glass. The channel is two mirrored halves, whose backs are capped with hydrogen and face each other across a gap.", "check_against_measurements": {"summary": "Barriers for holes were compared with 18 photoemission values from three groups, mostly of simple oxides on GaN. A change of insulator within one group's values was 0.63 eV off, against 1.03 eV for predicting no change, but among the metal oxides alone it was hardly better than predicting no change. Barriers for electrons failed the same check (1.6 eV off, no better than no change), and oxynitrides, the interface's own dipole and the other properties are unchecked.", "properties": {"barrier for holes": {"bar": "missed, with an error in a change of 0.63 eV, where 0.5 was allowed and predicting no change gives 1.03", "least_change_taken_as_resolved": "0.65 eV"}}, "failed": {"barrier for electrons": "an error in a change of 1.63 eV, against a bar of 0.50 and 1.60 for predicting no change"}}, "known_limit": "Against 12 measured cases on GaN and SiC, ten of this method's conduction edges were within about 0.8 eV, as often high as low. MgO's was about 3 eV too low, and that of an oxide of Al and Ti 1.5 eV too high. So a change in the barrier for electrons between insulators was no better than predicting none.", "caveats": ["By our own rule, a cell is partly crystallised if its cations' strongest Bragg peak is over half a perfect crystal's. Glassy ones have 0.15 to 0.4 of it, and some lie between.", "The hybrid's gaps of these glasses can miss those of real films by about 2 eV either way. Silica's is 9.9 eV against a measured 8.9 (Afanas'ev and Stesmans, 2000), and MgO's barriers on GaN are 2.3 eV for holes and 0.1 for electrons, against a measured 1.2 and 2.8 (Supardan and colleagues, 2019)."], "against_photoemission": "This very pair wasn't compared. In the check's SiO₂ on 4H-SiC, the insulator's conduction edge over the channel's valence edge is 0.13 eV above one group's measured value, and the barrier for holes is 0.88 eV above one group's measured value. Nitrogen moves the valence edge, and this design may miss by another amount.", "quench_ps": 13.8, "partly_crystallised": false, "strongest_bragg_peak_of_the_cations": 0.29, "barriers_ev": {"electrons": 1.015, "holes": 1.855}, "r2scan_gap_at_one_k_point_ev": 1.93, "largest_force_left_ev_angstrom": 0.115, "structure_from_learned_potential": {"lattice_angstrom": [[9.228, 5.328, 0.0], [-9.228, 5.328, 0.0], [0.0, 0.0, 44.602]], "sites_fractional": [["Si", 0.004, 0.5017, 0.6166], ["Si", 0.1674, 0.8403, 0.6139], ["Si", 0.9934, 0.9981, 0.6149], ["Si", 0.1626, 0.3327, 0.6133], ["Si", 0.328, 0.6653, 0.6155], ["Si", 0.3346, 0.1697, 0.612], ["Si", 0.4973, 0.5014, 0.6125], ["Si", 0.6596, 0.8367, 0.6146], ["Si", 0.5061, 0.0104, 0.6157], ["Si", 0.665, 0.3391, 0.6128], ["Si", 0.8356, 0.6724, 0.6152], ["Si", 0.8334, 0.1727, 0.6146], ["C", 0.1653, 0.6707, 0.6012], ["C", 0.3369, 0.0041, 0.6004], ["C", 0.1637, 0.1651, 0.6007], ["C", 0.3305, 0.5007, 0.6001], ["C", 0.4944, 0.8364, 0.6013], ["C", 0.4987, 0.3361, 0.5982], ["C", 0.6663, 0.6706, 0.6012], ["C", 0.8295, 0.002, 0.6006], ["C", 0.6682, 0.1731, 0.6], ["C", 0.8359, 0.5046, 0.6021], ["C", 0.9992, 0.8362, 0.6], ["C", 0.9994, 0.336, 0.5996], ["Si", 0.1663, 0.6672, 0.5585], ["Si", 0.3345, 0.0004, 0.5579], ["Si", 0.1657, 0.166, 0.5579], ["Si", 0.3325, 0.5002, 0.5578], ["Si", 0.4986, 0.834, 0.5585], ["Si", 0.4997, 0.3335, 0.5568], ["Si", 0.667, 0.6677, 0.5582], ["Si", 0.8326, 0.0003, 0.5582], ["Si", 0.667, 0.1675, 0.5578], ["Si", 0.8345, 0.5011, 0.5586], ["Si", 0.9996, 0.8336, 0.5579], ["Si", 0.9997, 0.3339, 0.5579], ["C", 0.1667, 0.5, 0.544], ["C", 0.3333, 0.8333, 0.544], ["C", 0.1667, 1.0, 0.544], ["C", 0.3333, 0.3333, 0.544], ["C", 0.5, 0.6667, 0.544], ["C", 0.5, 0.1667, 0.544], ["C", 0.6667, 0.5, 0.544], ["C", 0.8333, 0.8333, 0.544], ["C", 0.6667, 1.0, 0.544], ["C", 0.8333, 0.3333, 0.544], ["C", 0.0, 0.6667, 0.544], ["C", 0.0, 0.1667, 0.544], ["Si", 0.1667, 0.5, 0.5015], ["Si", 0.3333, 0.8333, 0.5015], ["Si", 0.1667, 1.0, 0.5015], ["Si", 0.3333, 0.3333, 0.5015], ["Si", 0.5, 0.6667, 0.5015], ["Si", 0.5, 0.1667, 0.5015], ["Si", 0.6667, 0.5, 0.5015], ["Si", 0.8333, 0.8333, 0.5015], ["Si", 0.6667, 1.0, 0.5015], ["Si", 0.8333, 0.3333, 0.5015], ["Si", 0.0, 0.6667, 0.5015], ["Si", 0.0, 0.1667, 0.5015], ["C", 0.1667, 0.6667, 0.4874], ["C", 0.3333, 0.0, 0.4874], ["C", 0.1667, 0.1667, 0.4874], ["C", 0.3333, 0.5, 0.4874], ["C", 0.5, 0.8333, 0.4874], ["C", 0.5, 0.3333, 0.4874], ["C", 0.6667, 0.6667, 0.4874], ["C", 0.8333, 0.0, 0.4874], ["C", 0.6667, 0.1667, 0.4874], ["C", 0.8333, 0.5, 0.4874], ["C", 0.0, 0.8333, 0.4874], ["C", 0.0, 0.3333, 0.4874], ["Si", 0.1667, 0.6667, 0.4451], ["Si", 0.3333, 0.0, 0.4451], ["Si", 0.1667, 0.1667, 0.4451], ["Si", 0.3333, 0.5, 0.4451], ["Si", 0.5, 0.8333, 0.4451], ["Si", 0.5, 0.3333, 0.4451], ["Si", 0.6667, 0.6667, 0.4451], ["Si", 0.8333, 0.0, 0.4451], ["Si", 0.6667, 0.1667, 0.4451], ["Si", 0.8333, 0.5, 0.4451], ["Si", 0.0, 0.8333, 0.4451], ["Si", 0.0, 0.3333, 0.4451], ["C", 1.0, 0.5, 0.4311], ["C", 0.1667, 0.8333, 0.4311], ["C", 0.0, 0.0, 0.4311], ["C", 0.1667, 0.3333, 0.4311], ["C", 0.3333, 0.6667, 0.4311], ["C", 0.3333, 0.1667, 0.4311], ["C", 0.5, 0.5, 0.4311], ["C", 0.6667, 0.8333, 0.4311], ["C", 0.5, 1.0, 0.4311], ["C", 0.6667, 0.3333, 0.4311], ["C", 0.8333, 0.6667, 0.4311], ["C", 0.8333, 0.1667, 0.4311], ["Si", 1.0, 0.5, 0.3886], ["Si", 0.1667, 0.8333, 0.3886], ["Si", 0.0, 0.0, 0.3886], ["Si", 0.1667, 0.3333, 0.3886], ["Si", 0.3333, 0.6667, 0.3886], ["Si", 0.3333, 0.1667, 0.3886], ["Si", 0.5, 0.5, 0.3886], ["Si", 0.6667, 0.8333, 0.3886], ["Si", 0.5, 1.0, 0.3886], ["Si", 0.6667, 0.3333, 0.3886], ["Si", 0.8333, 0.6667, 0.3886], ["Si", 0.8333, 0.1667, 0.3886], ["C", 0.1667, 0.6667, 0.3745], ["C", 0.3333, 0.0, 0.3745], ["C", 0.1667, 0.1667, 0.3745], ["C", 0.3333, 0.5, 0.3745], ["C", 0.5, 0.8333, 0.3745], ["C", 0.5, 0.3333, 0.3745], ["C", 0.6667, 0.6667, 0.3745], ["C", 0.8333, 0.0, 0.3745], ["C", 0.6667, 0.1667, 0.3745], ["C", 0.8333, 0.5, 0.3745], ["C", 0.0, 0.8333, 0.3745], ["C", 0.0, 0.3333, 0.3745], ["H", 0.1667, 0.6667, 0.3505], ["H", 0.3333, 0.0, 0.3505], ["H", 0.1667, 0.1667, 0.3505], ["H", 0.3333, 0.5, 0.3505], ["H", 0.5, 0.8333, 0.3505], ["H", 0.5, 0.3333, 0.3505], ["H", 0.6667, 0.6667, 0.3505], ["H", 0.8333, 0.0, 0.3505], ["H", 0.6667, 0.1667, 0.3505], ["H", 0.8333, 0.5, 0.3505], ["H", 0.0, 0.8333, 0.3505], ["H", 0.0, 0.3333, 0.3505], ["Si", 0.0071, 0.5027, 0.9992], ["Si", 0.1703, 0.8303, 0.9973], ["Si", 0.0083, 0.0012, 0.9979], ["Si", 0.1656, 0.3297, 0.0006], ["Si", 0.3355, 0.6688, 0.0023], ["Si", 0.3354, 0.1702, 0.0002], ["Si", 0.4998, 0.5031, 0.0005], ["Si", 0.6674, 0.8388, 0.0017], ["Si", 0.5008, 0.0022, 0.0006], ["Si", 0.673, 0.3445, 0.9986], ["Si", 0.8338, 0.6733, 0.0012], ["Si", 0.8369, 0.1706, 0.9977], ["C", 0.1689, 0.6691, 0.0147], ["C", 0.3325, 0.0003, 0.0131], ["C", 0.1683, 0.1661, 0.0152], ["C", 0.3324, 0.4995, 0.014], ["C", 0.5023, 0.8375, 0.0157], ["C", 0.5033, 0.337, 0.0134], ["C", 0.6663, 0.6696, 0.015], ["C", 0.8391, 0.004, 0.0124], ["C", 0.6694, 0.172, 0.012], ["C", 0.8389, 0.5066, 0.0133], ["C", 0.0053, 0.8343, 0.0129], ["C", 0.0004, 0.3336, 0.0138], ["Si", 0.1665, 0.6674, 0.0566], ["Si", 0.3322, 0.9994, 0.056], ["Si", 0.1664, 0.166, 0.0567], ["Si", 0.3329, 0.4995, 0.0566], ["Si", 0.5004, 0.8342, 0.0572], ["Si", 0.5006, 0.3338, 0.0562], ["Si", 0.6665, 0.667, 0.057], ["Si", 0.8352, 0.0015, 0.0557], ["Si", 0.6674, 0.1679, 0.0556], ["Si", 0.8345, 0.5012, 0.0561], ["Si", 0.0018, 0.8338, 0.056], ["Si", 0.9997, 0.333, 0.0561], ["C", 0.1667, 0.5, 0.0704], ["C", 0.3333, 0.8333, 0.0704], ["C", 0.1667, 1.0, 0.0704], ["C", 0.3333, 0.3333, 0.0704], ["C", 0.5, 0.6667, 0.0704], ["C", 0.5, 0.1667, 0.0704], ["C", 0.6667, 0.5, 0.0704], ["C", 0.8333, 0.8333, 0.0704], ["C", 0.6667, 1.0, 0.0704], ["C", 0.8333, 0.3333, 0.0704], ["C", 0.0, 0.6667, 0.0704], ["C", 0.0, 0.1667, 0.0704], ["Si", 0.1667, 0.5, 0.1129], ["Si", 0.3333, 0.8333, 0.1129], ["Si", 0.1667, 1.0, 0.1129], ["Si", 0.3333, 0.3333, 0.1129], ["Si", 0.5, 0.6667, 0.1129], ["Si", 0.5, 0.1667, 0.1129], ["Si", 0.6667, 0.5, 0.1129], ["Si", 0.8333, 0.8333, 0.1129], ["Si", 0.6667, 1.0, 0.1129], ["Si", 0.8333, 0.3333, 0.1129], ["Si", 0.0, 0.6667, 0.1129], ["Si", 0.0, 0.1667, 0.1129], ["C", 0.1667, 0.6667, 0.127], ["C", 0.3333, 0.0, 0.127], ["C", 0.1667, 0.1667, 0.127], ["C", 0.3333, 0.5, 0.127], ["C", 0.5, 0.8333, 0.127], ["C", 0.5, 0.3333, 0.127], ["C", 0.6667, 0.6667, 0.127], ["C", 0.8333, 0.0, 0.127], ["C", 0.6667, 0.1667, 0.127], ["C", 0.8333, 0.5, 0.127], ["C", 0.0, 0.8333, 0.127], ["C", 0.0, 0.3333, 0.127], ["Si", 0.1667, 0.6667, 0.1694], ["Si", 0.3333, 0.0, 0.1694], ["Si", 0.1667, 0.1667, 0.1694], ["Si", 0.3333, 0.5, 0.1694], ["Si", 0.5, 0.8333, 0.1694], ["Si", 0.5, 0.3333, 0.1694], ["Si", 0.6667, 0.6667, 0.1694], ["Si", 0.8333, 0.0, 0.1694], ["Si", 0.6667, 0.1667, 0.1694], ["Si", 0.8333, 0.5, 0.1694], ["Si", 0.0, 0.8333, 0.1694], ["Si", 0.0, 0.3333, 0.1694], ["C", 1.0, 0.5, 0.1833], ["C", 0.1667, 0.8333, 0.1833], ["C", 0.0, 0.0, 0.1833], ["C", 0.1667, 0.3333, 0.1833], ["C", 0.3333, 0.6667, 0.1833], ["C", 0.3333, 0.1667, 0.1833], ["C", 0.5, 0.5, 0.1833], ["C", 0.6667, 0.8333, 0.1833], ["C", 0.5, 1.0, 0.1833], ["C", 0.6667, 0.3333, 0.1833], ["C", 0.8333, 0.6667, 0.1833], ["C", 0.8333, 0.1667, 0.1833], ["Si", 1.0, 0.5, 0.2258], ["Si", 0.1667, 0.8333, 0.2258], ["Si", 0.0, 0.0, 0.2258], ["Si", 0.1667, 0.3333, 0.2258], ["Si", 0.3333, 0.6667, 0.2258], ["Si", 0.3333, 0.1667, 0.2258], ["Si", 0.5, 0.5, 0.2258], ["Si", 0.6667, 0.8333, 0.2258], ["Si", 0.5, 1.0, 0.2258], ["Si", 0.6667, 0.3333, 0.2258], ["Si", 0.8333, 0.6667, 0.2258], ["Si", 0.8333, 0.1667, 0.2258], ["C", 0.1667, 0.6667, 0.2399], ["C", 0.3333, 0.0, 0.2399], ["C", 0.1667, 0.1667, 0.2399], ["C", 0.3333, 0.5, 0.2399], ["C", 0.5, 0.8333, 0.2399], ["C", 0.5, 0.3333, 0.2399], ["C", 0.6667, 0.6667, 0.2399], ["C", 0.8333, 0.0, 0.2399], ["C", 0.6667, 0.1667, 0.2399], ["C", 0.8333, 0.5, 0.2399], ["C", 0.0, 0.8333, 0.2399], ["C", 0.0, 0.3333, 0.2399], ["H", 0.1667, 0.6667, 0.2639], ["H", 0.3333, 0.0, 0.2639], ["H", 0.1667, 0.1667, 0.2639], ["H", 0.3333, 0.5, 0.2639], ["H", 0.5, 0.8333, 0.2639], ["H", 0.5, 0.3333, 0.2639], ["H", 0.6667, 0.6667, 0.2639], ["H", 0.8333, 0.0, 0.2639], ["H", 0.6667, 0.1667, 0.2639], ["H", 0.8333, 0.5, 0.2639], ["H", 0.0, 0.8333, 0.2639], ["H", 0.0, 0.3333, 0.2639], ["O", 0.6852, 0.0158, 0.6967], ["O", 0.4828, 0.9816, 0.9641], ["Si", 0.2332, 0.1658, 0.7726], ["Si", 0.3156, 0.3212, 0.712], ["O", 0.3201, 0.2871, 0.747], ["Si", 0.6237, 0.5618, 0.8872], ["O", 0.1628, 0.3026, 0.9646], ["O", 0.6776, 0.7136, 0.9063], ["O", 0.9218, 0.1467, 0.8144], ["O", 0.0012, 0.8819, 0.9006], ["N", 0.729, 0.6197, 0.7979], ["Ti", 0.3349, 0.808, 0.7156], ["O", 0.9288, 0.188, 0.9024], ["O", 0.6404, 0.3429, 0.6496], ["O", 0.1766, 0.6446, 0.7054], ["O", 0.0269, 0.5028, 0.9637], ["N", 0.9794, 0.9888, 0.6538], ["O", 0.1431, 0.3179, 0.6501], ["O", 0.665, 0.0337, 0.9158], ["Si", 0.5663, 0.8846, 0.8275], ["O", 0.7592, 0.0913, 0.7634], ["O", 0.4345, 0.9996, 0.8752], ["O", 0.3948, 0.8, 0.9162], ["O", 0.0254, 0.4995, 0.6525], ["O", 0.6155, 0.8081, 0.8024], ["Si", 0.6307, 0.8477, 0.6869], ["O", 0.1934, 0.2385, 0.8005], ["Si", 0.9696, 0.9324, 0.7331], ["Si", 0.9091, 0.4003, 0.8239], ["Ti", 0.5365, 0.9217, 0.8875], ["O", 0.1503, 0.7143, 0.8873], ["O", 0.0126, 0.0753, 0.8629], ["O", 0.847, 0.6914, 0.6522], ["Si", 0.7298, 0.619, 0.7585], ["Ti", 0.9096, 0.2108, 0.7375], ["O", 0.47, 0.3409, 0.6985], ["O", 0.3272, 0.0992, 0.7863], ["O", 0.7096, 0.5644, 0.8576], ["Si", 0.6751, 0.1544, 0.7825], ["Ti", 0.6519, 0.6846, 0.9464], ["O", 0.3328, 0.8382, 0.755], ["O", 0.5746, 0.6201, 0.7582], ["O", 0.1896, 0.9683, 0.8574], ["Ti", 0.1275, 0.3141, 0.8951], ["O", 0.3115, 0.6366, 0.6515], ["Si", 0.761, 0.4423, 0.9297], ["Si", 0.8251, 0.6397, 0.8304], ["O", 0.3191, 0.9693, 0.7018], ["N", 0.04, 0.0023, 0.9595], ["Si", 0.8057, 0.1809, 0.9255], ["O", 0.926, 0.0466, 0.7188], ["Si", 0.0293, 0.9343, 0.865], ["Ti", 0.3447, 0.9405, 0.7887], ["Ti", 0.8748, 0.1312, 0.8547], ["O", 0.8601, 0.7766, 0.7476], ["Ti", 0.9979, 0.1743, 0.6747], ["Si", 0.7037, 0.326, 0.7328], ["Si", 0.0625, 0.2758, 0.7982], ["O", 0.1917, 0.1694, 0.6952], ["Ti", 0.2072, 0.0078, 0.6796], ["N", 0.1841, 0.8143, 0.9553], ["Si", 0.4973, 0.341, 0.6634], ["O", 0.4346, 0.537, 0.8136], ["O", 0.4623, 0.5209, 0.8774], ["O", 0.7659, 0.2936, 0.8034], ["O", 0.5348, 0.0444, 0.6524], ["O", 0.6326, 0.4554, 0.9121], ["O", 0.6574, 0.8359, 0.9646], ["O", 0.291, 0.4509, 0.7016], ["O", 0.3559, 0.1838, 0.6499], ["O", 0.5936, 0.2036, 0.7574], ["O", 0.9173, 0.5562, 0.8265], ["Si", 0.6801, 0.1358, 0.6746], ["O", 0.6888, 0.3783, 0.9627], ["O", 0.0589, 0.4235, 0.8074], ["O", 0.4767, 0.7681, 0.7034], ["O", 0.6691, 0.2466, 0.6991], ["O", 0.7468, 0.7941, 0.6942], ["O", 0.7876, 0.3173, 0.9165], ["O", 0.8388, 0.1758, 0.961], ["O", 0.0997, 0.0213, 0.7563], ["O", 0.0581, 0.2782, 0.7615], ["O", 0.8633, 0.3554, 0.7403], ["O", 0.0101, 0.3102, 0.7001], ["O", 0.492, 0.478, 0.6489], ["O", 0.0158, 0.8728, 0.7011], ["Si", 0.5789, 0.644, 0.7948], ["Ti", 0.2613, 0.845, 0.8601], ["N", 0.9183, 0.6052, 0.9248], ["O", 0.8238, 0.7051, 0.9642], ["O", 0.1909, 0.3956, 0.8577], ["O", 0.2093, 0.2186, 0.9141], ["N", 0.6869, 0.9816, 0.8541], ["Ti", 0.0927, 0.6036, 0.9257], ["Si", 0.3589, 0.8317, 0.949], ["Si", 0.8887, 0.8303, 0.6737], ["O", 0.5084, 0.5231, 0.9637], ["O", 0.8888, 0.3154, 0.8548], ["O", 0.6346, 0.8351, 0.6505], ["O", 0.7133, 0.4832, 0.7384], ["N", 0.419, 0.7636, 0.8491], ["N", 0.8318, 0.1769, 0.653], ["Si", 0.1829, 0.1728, 0.9488], ["O", 0.9224, 0.8067, 0.8415], ["O", 0.2402, 0.823, 0.8162], ["O", 0.1415, 0.4674, 0.913], ["Ti", 0.0074, 0.8183, 0.9367], ["Ti", 0.362, 0.5566, 0.8493], ["Ti", 0.1729, 0.5085, 0.6795], ["O", 0.1764, 0.8744, 0.65], ["O", 0.3422, 0.687, 0.966], ["O", 0.3287, 0.1806, 0.9636], ["O", 0.546, 0.0096, 0.8033]]}, "structure_after_r2scan": {"lattice_angstrom": [[9.228, 5.328, 0.0], [-9.228, 5.328, 0.0], [0.0, 0.0, 44.602]], "sites_fractional": [["Si", 0.0033, 0.4985, 0.6166], ["Si", 0.1668, 0.8368, 0.6139], ["Si", 0.9921, 0.9937, 0.615], ["Si", 0.1624, 0.3303, 0.613], ["Si", 0.3282, 0.6625, 0.6154], ["Si", 0.3335, 0.1662, 0.6122], ["Si", 0.4966, 0.4982, 0.6128], ["Si", 0.6595, 0.8332, 0.6144], ["Si", 0.5053, 0.0066, 0.6156], ["Si", 0.6638, 0.3359, 0.6133], ["Si", 0.8348, 0.6685, 0.615], ["Si", 0.8319, 0.1694, 0.6143], ["C", 0.1651, 0.668, 0.6012], ["C", 0.3364, 0.0013, 0.6004], ["C", 0.1631, 0.1623, 0.6009], ["C", 0.3306, 0.4983, 0.6001], ["C", 0.4945, 0.8335, 0.6012], ["C", 0.4978, 0.3333, 0.5984], ["C", 0.6657, 0.6673, 0.6013], ["C", 0.829, 0.9991, 0.6006], ["C", 0.6668, 0.1706, 0.6], ["C", 0.8349, 0.501, 0.6022], ["C", 0.9985, 0.8327, 0.5999], ["C", 0.9989, 0.3333, 0.5996], ["Si", 0.1662, 0.6667, 0.5586], ["Si", 0.3345, 0.9999, 0.5579], ["Si", 0.1655, 0.1654, 0.558], ["Si", 0.3326, 0.4997, 0.5578], ["Si", 0.4984, 0.8335, 0.5585], ["Si", 0.4995, 0.333, 0.557], ["Si", 0.6668, 0.667, 0.5583], ["Si", 0.8326, 0.9997, 0.5582], ["Si", 0.6667, 0.1672, 0.5579], ["Si", 0.8343, 0.5003, 0.5587], ["Si", 0.9995, 0.8331, 0.5579], ["Si", 0.9995, 0.3335, 0.5579], ["C", 0.1667, 0.5, 0.544], ["C", 0.3333, 0.8333, 0.544], ["C", 0.1667, 1.0, 0.544], ["C", 0.3333, 0.3333, 0.544], ["C", 0.5, 0.6667, 0.544], ["C", 0.5, 0.1667, 0.544], ["C", 0.6667, 0.5, 0.544], ["C", 0.8333, 0.8333, 0.544], ["C", 0.6667, 1.0, 0.544], ["C", 0.8333, 0.3333, 0.544], ["C", 0.0, 0.6667, 0.544], ["C", 0.0, 0.1667, 0.544], ["Si", 0.1667, 0.5, 0.5015], ["Si", 0.3333, 0.8333, 0.5015], ["Si", 0.1667, 1.0, 0.5015], ["Si", 0.3333, 0.3333, 0.5015], ["Si", 0.5, 0.6667, 0.5015], ["Si", 0.5, 0.1667, 0.5015], ["Si", 0.6667, 0.5, 0.5015], ["Si", 0.8333, 0.8333, 0.5015], ["Si", 0.6667, 1.0, 0.5015], ["Si", 0.8333, 0.3333, 0.5015], ["Si", 0.0, 0.6667, 0.5015], ["Si", 0.0, 0.1667, 0.5015], ["C", 0.1667, 0.6667, 0.4874], ["C", 0.3333, 0.0, 0.4874], ["C", 0.1667, 0.1667, 0.4874], ["C", 0.3333, 0.5, 0.4874], ["C", 0.5, 0.8333, 0.4874], ["C", 0.5, 0.3333, 0.4874], ["C", 0.6667, 0.6667, 0.4874], ["C", 0.8333, 0.0, 0.4874], ["C", 0.6667, 0.1667, 0.4874], ["C", 0.8333, 0.5, 0.4874], ["C", 0.0, 0.8333, 0.4874], ["C", 0.0, 0.3333, 0.4874], ["Si", 0.1667, 0.6667, 0.4451], ["Si", 0.3333, 0.0, 0.4451], ["Si", 0.1667, 0.1667, 0.4451], ["Si", 0.3333, 0.5, 0.4451], ["Si", 0.5, 0.8333, 0.4451], ["Si", 0.5, 0.3333, 0.4451], ["Si", 0.6667, 0.6667, 0.4451], ["Si", 0.8333, 0.0, 0.4451], ["Si", 0.6667, 0.1667, 0.4451], ["Si", 0.8333, 0.5, 0.4451], ["Si", 0.0, 0.8333, 0.4451], ["Si", 0.0, 0.3333, 0.4451], ["C", 1.0, 0.5, 0.4311], ["C", 0.1667, 0.8333, 0.4311], ["C", 0.0, 0.0, 0.4311], ["C", 0.1667, 0.3333, 0.4311], ["C", 0.3333, 0.6667, 0.4311], ["C", 0.3333, 0.1667, 0.4311], ["C", 0.5, 0.5, 0.4311], ["C", 0.6667, 0.8333, 0.4311], ["C", 0.5, 1.0, 0.4311], ["C", 0.6667, 0.3333, 0.4311], ["C", 0.8333, 0.6667, 0.4311], ["C", 0.8333, 0.1667, 0.4311], ["Si", 1.0, 0.5, 0.3886], ["Si", 0.1667, 0.8333, 0.3886], ["Si", 0.0, 0.0, 0.3886], ["Si", 0.1667, 0.3333, 0.3886], ["Si", 0.3333, 0.6667, 0.3886], ["Si", 0.3333, 0.1667, 0.3886], ["Si", 0.5, 0.5, 0.3886], ["Si", 0.6667, 0.8333, 0.3886], ["Si", 0.5, 1.0, 0.3886], ["Si", 0.6667, 0.3333, 0.3886], ["Si", 0.8333, 0.6667, 0.3886], ["Si", 0.8333, 0.1667, 0.3886], ["C", 0.1667, 0.6667, 0.3745], ["C", 0.3333, 0.0, 0.3745], ["C", 0.1667, 0.1667, 0.3745], ["C", 0.3333, 0.5, 0.3745], ["C", 0.5, 0.8333, 0.3745], ["C", 0.5, 0.3333, 0.3745], ["C", 0.6667, 0.6667, 0.3745], ["C", 0.8333, 0.0, 0.3745], ["C", 0.6667, 0.1667, 0.3745], ["C", 0.8333, 0.5, 0.3745], ["C", 0.0, 0.8333, 0.3745], ["C", 0.0, 0.3333, 0.3745], ["H", 0.1667, 0.6667, 0.3505], ["H", 0.3333, 0.0, 0.3505], ["H", 0.1667, 0.1667, 0.3505], ["H", 0.3333, 0.5, 0.3505], ["H", 0.5, 0.8333, 0.3505], ["H", 0.5, 0.3333, 0.3505], ["H", 0.6667, 0.6667, 0.3505], ["H", 0.8333, 0.0, 0.3505], ["H", 0.6667, 0.1667, 0.3505], ["H", 0.8333, 0.5, 0.3505], ["H", 0.0, 0.8333, 0.3505], ["H", 0.0, 0.3333, 0.3505], ["Si", 0.0071, 0.4998, 0.9995], ["Si", 0.1692, 0.8279, 0.9979], ["Si", 0.0067, 0.9983, 0.9984], ["Si", 0.1645, 0.327, 0.0006], ["Si", 0.3346, 0.6664, 0.0023], ["Si", 0.335, 0.1679, 0.0005], ["Si", 0.4993, 0.5002, 0.0008], ["Si", 0.6661, 0.8358, 0.0016], ["Si", 0.4994, 0.9993, 0.0006], ["Si", 0.6722, 0.3405, 0.9989], ["Si", 0.8327, 0.6702, 0.0016], ["Si", 0.8351, 0.167, 0.9978], ["C", 0.1685, 0.6667, 0.015], ["C", 0.3323, 0.9988, 0.0133], ["C", 0.1679, 0.1642, 0.0154], ["C", 0.3316, 0.4972, 0.0139], ["C", 0.5016, 0.8351, 0.0156], ["C", 0.5031, 0.3346, 0.0136], ["C", 0.6656, 0.6674, 0.0152], ["C", 0.8376, 0.0013, 0.0125], ["C", 0.6682, 0.1688, 0.0121], ["C", 0.8384, 0.504, 0.0133], ["C", 0.0039, 0.8317, 0.0133], ["C", 0.9993, 0.3304, 0.0138], ["Si", 0.1664, 0.667, 0.0567], ["Si", 0.3321, 0.999, 0.0561], ["Si", 0.1663, 0.1657, 0.0567], ["Si", 0.3326, 0.499, 0.0565], ["Si", 0.5004, 0.8339, 0.0571], ["Si", 0.5005, 0.3335, 0.0562], ["Si", 0.6662, 0.6666, 0.057], ["Si", 0.8348, 0.0009, 0.0557], ["Si", 0.6671, 0.1671, 0.0556], ["Si", 0.8345, 0.5008, 0.0561], ["Si", 0.0016, 0.8332, 0.0561], ["Si", 0.9995, 0.3323, 0.0561], ["C", 0.1667, 0.5, 0.0704], ["C", 0.3333, 0.8333, 0.0704], ["C", 0.1667, 1.0, 0.0704], ["C", 0.3333, 0.3333, 0.0704], ["C", 0.5, 0.6667, 0.0704], ["C", 0.5, 0.1667, 0.0704], ["C", 0.6667, 0.5, 0.0704], ["C", 0.8333, 0.8333, 0.0704], ["C", 0.6667, 1.0, 0.0704], ["C", 0.8333, 0.3333, 0.0704], ["C", 0.0, 0.6667, 0.0704], ["C", 0.0, 0.1667, 0.0704], ["Si", 0.1667, 0.5, 0.1129], ["Si", 0.3333, 0.8333, 0.1129], ["Si", 0.1667, 1.0, 0.1129], ["Si", 0.3333, 0.3333, 0.1129], ["Si", 0.5, 0.6667, 0.1129], ["Si", 0.5, 0.1667, 0.1129], ["Si", 0.6667, 0.5, 0.1129], ["Si", 0.8333, 0.8333, 0.1129], ["Si", 0.6667, 1.0, 0.1129], ["Si", 0.8333, 0.3333, 0.1129], ["Si", 0.0, 0.6667, 0.1129], ["Si", 0.0, 0.1667, 0.1129], ["C", 0.1667, 0.6667, 0.127], ["C", 0.3333, 0.0, 0.127], ["C", 0.1667, 0.1667, 0.127], ["C", 0.3333, 0.5, 0.127], ["C", 0.5, 0.8333, 0.127], ["C", 0.5, 0.3333, 0.127], ["C", 0.6667, 0.6667, 0.127], ["C", 0.8333, 0.0, 0.127], ["C", 0.6667, 0.1667, 0.127], ["C", 0.8333, 0.5, 0.127], ["C", 0.0, 0.8333, 0.127], ["C", 0.0, 0.3333, 0.127], ["Si", 0.1667, 0.6667, 0.1694], ["Si", 0.3333, 0.0, 0.1694], ["Si", 0.1667, 0.1667, 0.1694], ["Si", 0.3333, 0.5, 0.1694], ["Si", 0.5, 0.8333, 0.1694], ["Si", 0.5, 0.3333, 0.1694], ["Si", 0.6667, 0.6667, 0.1694], ["Si", 0.8333, 0.0, 0.1694], ["Si", 0.6667, 0.1667, 0.1694], ["Si", 0.8333, 0.5, 0.1694], ["Si", 0.0, 0.8333, 0.1694], ["Si", 0.0, 0.3333, 0.1694], ["C", 1.0, 0.5, 0.1833], ["C", 0.1667, 0.8333, 0.1833], ["C", 0.0, 0.0, 0.1833], ["C", 0.1667, 0.3333, 0.1833], ["C", 0.3333, 0.6667, 0.1833], ["C", 0.3333, 0.1667, 0.1833], ["C", 0.5, 0.5, 0.1833], ["C", 0.6667, 0.8333, 0.1833], ["C", 0.5, 1.0, 0.1833], ["C", 0.6667, 0.3333, 0.1833], ["C", 0.8333, 0.6667, 0.1833], ["C", 0.8333, 0.1667, 0.1833], ["Si", 1.0, 0.5, 0.2258], ["Si", 0.1667, 0.8333, 0.2258], ["Si", 0.0, 0.0, 0.2258], ["Si", 0.1667, 0.3333, 0.2258], ["Si", 0.3333, 0.6667, 0.2258], ["Si", 0.3333, 0.1667, 0.2258], ["Si", 0.5, 0.5, 0.2258], ["Si", 0.6667, 0.8333, 0.2258], ["Si", 0.5, 1.0, 0.2258], ["Si", 0.6667, 0.3333, 0.2258], ["Si", 0.8333, 0.6667, 0.2258], ["Si", 0.8333, 0.1667, 0.2258], ["C", 0.1667, 0.6667, 0.2399], ["C", 0.3333, 0.0, 0.2399], ["C", 0.1667, 0.1667, 0.2399], ["C", 0.3333, 0.5, 0.2399], ["C", 0.5, 0.8333, 0.2399], ["C", 0.5, 0.3333, 0.2399], ["C", 0.6667, 0.6667, 0.2399], ["C", 0.8333, 0.0, 0.2399], ["C", 0.6667, 0.1667, 0.2399], ["C", 0.8333, 0.5, 0.2399], ["C", 0.0, 0.8333, 0.2399], ["C", 0.0, 0.3333, 0.2399], ["H", 0.1667, 0.6667, 0.2639], ["H", 0.3333, 0.0, 0.2639], ["H", 0.1667, 0.1667, 0.2639], ["H", 0.3333, 0.5, 0.2639], ["H", 0.5, 0.8333, 0.2639], ["H", 0.5, 0.3333, 0.2639], ["H", 0.6667, 0.6667, 0.2639], ["H", 0.8333, 0.0, 0.2639], ["H", 0.6667, 0.1667, 0.2639], ["H", 0.8333, 0.5, 0.2639], ["H", 0.0, 0.8333, 0.2639], ["H", 0.0, 0.3333, 0.2639], ["O", 0.6914, 0.0094, 0.6963], ["O", 0.4785, 0.9763, 0.9642], ["Si", 0.2295, 0.147, 0.7729], ["Si", 0.3092, 0.3086, 0.7125], ["O", 0.3133, 0.2701, 0.7474], ["Si", 0.6152, 0.5436, 0.8874], ["O", 0.1599, 0.2964, 0.9647], ["O", 0.6744, 0.6985, 0.9058], ["O", 0.9139, 0.1213, 0.8148], ["O", 0.0055, 0.8707, 0.9011], ["N", 0.7265, 0.6007, 0.7984], ["Ti", 0.3321, 0.7986, 0.7152], ["O", 0.9264, 0.1725, 0.9033], ["O", 0.6382, 0.3385, 0.65], ["O", 0.1746, 0.6349, 0.7051], ["O", 0.0307, 0.4995, 0.9641], ["N", 0.9779, 0.9811, 0.6541], ["O", 0.1445, 0.3162, 0.6499], ["O", 0.6592, 0.0271, 0.9151], ["Si", 0.5577, 0.8615, 0.8274], ["O", 0.7477, 0.0635, 0.7643], ["O", 0.4309, 0.9842, 0.8731], ["O", 0.3869, 0.7933, 0.9162], ["O", 0.0257, 0.4936, 0.6526], ["O", 0.6096, 0.7866, 0.8027], ["Si", 0.6315, 0.8396, 0.6867], ["O", 0.1865, 0.2174, 0.8009], ["Si", 0.9675, 0.91, 0.7339], ["Si", 0.8981, 0.374, 0.8242], ["Ti", 0.5309, 0.909, 0.8873], ["O", 0.1457, 0.6994, 0.8867], ["O", 0.0042, 0.0525, 0.8635], ["O", 0.8471, 0.6843, 0.652], ["Si", 0.7267, 0.5975, 0.7591], ["Ti", 0.897, 0.1785, 0.738], ["O", 0.4649, 0.3322, 0.6987], ["O", 0.3262, 0.0842, 0.7871], ["O", 0.6962, 0.5436, 0.8574], ["Si", 0.665, 0.13, 0.7826], ["Ti", 0.6513, 0.679, 0.9462], ["O", 0.3277, 0.8203, 0.7546], ["O", 0.5724, 0.5998, 0.7586], ["O", 0.1866, 0.9525, 0.8565], ["Ti", 0.1232, 0.3031, 0.8951], ["O", 0.3135, 0.6337, 0.6516], ["Si", 0.7583, 0.4319, 0.93], ["Si", 0.8177, 0.6164, 0.8311], ["O", 0.3155, 0.9613, 0.7025], ["N", 0.0387, 0.997, 0.96], ["Si", 0.8031, 0.1704, 0.9255], ["O", 0.9178, 0.02, 0.7213], ["Si", 0.0262, 0.9145, 0.8651], ["Ti", 0.3369, 0.9206, 0.7885], ["Ti", 0.8667, 0.1063, 0.8548], ["O", 0.8599, 0.752, 0.7476], ["Ti", 0.9974, 0.1702, 0.6732], ["Si", 0.6981, 0.304, 0.7332], ["Si", 0.0534, 0.2513, 0.7984], ["O", 0.186, 0.1581, 0.6955], ["Ti", 0.2061, 0.9999, 0.6795], ["N", 0.1805, 0.8098, 0.956], ["Si", 0.4944, 0.3354, 0.6636], ["O", 0.4327, 0.5162, 0.8143], ["O", 0.4519, 0.5024, 0.879], ["O", 0.7542, 0.2675, 0.8041], ["O", 0.534, 0.0364, 0.6525], ["O", 0.6274, 0.4388, 0.9122], ["O", 0.6564, 0.8299, 0.9645], ["O", 0.2839, 0.4391, 0.7026], ["O", 0.3536, 0.1779, 0.6501], ["O", 0.5852, 0.1793, 0.7573], ["O", 0.9066, 0.5295, 0.828], ["Si", 0.6802, 0.1274, 0.6742], ["O", 0.6871, 0.3689, 0.963], ["O", 0.047, 0.3975, 0.8075], ["O", 0.4771, 0.7628, 0.7032], ["O", 0.6622, 0.2322, 0.6991], ["O", 0.7438, 0.7813, 0.6939], ["O", 0.7921, 0.3114, 0.9169], ["O", 0.8342, 0.1669, 0.9611], ["O", 0.0993, 0.9982, 0.7569], ["O", 0.0465, 0.2496, 0.7619], ["O", 0.8543, 0.327, 0.7412], ["O", 0.0021, 0.2868, 0.7012], ["O", 0.4888, 0.4724, 0.6493], ["O", 0.0137, 0.8581, 0.7009], ["Si", 0.5755, 0.6233, 0.7952], ["Ti", 0.2556, 0.8259, 0.8591], ["N", 0.914, 0.5961, 0.9255], ["O", 0.8233, 0.7011, 0.9647], ["O", 0.1833, 0.3788, 0.8573], ["O", 0.2065, 0.2098, 0.9143], ["N", 0.678, 0.958, 0.8542], ["Ti", 0.0859, 0.5919, 0.9256], ["Si", 0.3541, 0.8271, 0.949], ["Si", 0.8878, 0.8216, 0.6737], ["O", 0.5101, 0.5188, 0.9639], ["O", 0.8805, 0.2897, 0.8553], ["O", 0.6355, 0.8304, 0.6504], ["O", 0.7086, 0.4606, 0.7395], ["N", 0.4105, 0.7428, 0.849], ["N", 0.8312, 0.1738, 0.6525], ["Si", 0.1805, 0.1668, 0.9491], ["O", 0.917, 0.7819, 0.843], ["O", 0.2301, 0.7997, 0.8154], ["O", 0.1362, 0.4554, 0.9129], ["Ti", 0.0063, 0.8138, 0.9379], ["Ti", 0.3568, 0.5372, 0.8493], ["Ti", 0.1753, 0.5039, 0.6785], ["O", 0.1761, 0.8676, 0.65], ["O", 0.3411, 0.6848, 0.9662], ["O", 0.3267, 0.1766, 0.9639], ["O", 0.5357, 0.9859, 0.8035]]}, "definitions": "The barrier for holes is the channel's valence edge less the insulator's, and that for electrons is the insulator's conduction edge less the channel's. By our own rule, the glass's valence edge passes over one filled level for every 20 anions, which in oxides usually puts it 0.2 to 0.7 eV under the highest, and with nitrogen can put it further. Its conduction edge passes over up to as many empty levels that are spread over fewer than ten atoms.", "run_times": ["r²SCAN and HSE06 on the channel's crystal (8 atoms): 8 s on 16 vCPUs (Intel Xeon).", "melt, quench and vibrations of the glass with PET-MAD, 6 runs (116 atoms): 1,697 to 2,317 s each on 4 vCPUs (AMD EPYC, Intel Xeon).", "r²SCAN relaxation of the glass in the DFT code, 6 runs (116 atoms): 208 to 825 s each on 16 vCPUs (AMD EPYC, Intel Xeon).", "levels of the glass in the DFT code, once with HSE06 and twice with dielectric-dependent PBE0, 6 runs (116 atoms): 332 to 835 s each on 16 vCPUs (AMD EPYC, Intel Xeon).", "melt and quench of the insulator on the channel with PET-MAD, 10 runs (281 atoms): 696 to 1,962 s each on 16 vCPUs (AMD EPYC, Intel Xeon).", "r²SCAN relaxation of the stack in the DFT code, 10 runs (377 atoms): 299 to 570 s each on 16 vCPUs (Intel Xeon)."]}